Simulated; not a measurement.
{"formula": "CrAl5", "space_group": "R-3c", "property": "magnetic ground state among collinear orders", "method": {"name": "r²SCAN", "program": "dft", "known_error": "On metals of V to Ni other than oxides and halides in our tests, it told rightly whether a magnet has a net moment or is an antiferromagnet in 82 of 96, made strong magnets' net moments 14% too large on average, and gave moments to 13 of 22 that have no magnetic order. Its competing phases and elements may have used any of our builds. Put on one zero, their energies agreed within 0.13 meV per atom in nine of ten, but about one magnetic run in fifty ended in another state."}, "notes": ["The moments are spins alone, and a site's is that within a sphere whose radius is about 0.4 of its atom's shortest bond.", "A label such as Al1 counts that element's sites, in the structure's order.", "r²SCAN puts the magnetic metals Cr, Fe and Co too low in energy beside many of their compounds, so one that has been made can seem unstable, most of all where that element is among its competing phases.", "Plain r²SCAN's moments in the antiferromagnetic metals that we tested were about right where the measured ones are large, but 1 to 2 μB too high where those are about 2 μB or less. Plain r²SCAN also gives moments, small or large, to many metals that have no magnetic order."], "caution": "Some of these results are doubtful; see the notes after them.", "values": {"magnetic_order": "antiferromagnetic", "kind_of_order_is_decided_in_this_method": true, "net_moment_μB_per_formula_unit": 0.0, "site_moments_μB": {"Cr": [1.97, -1.97], "Al1": [0.04, -0.04]}, "list_of_orders": [{"order": "the ground state's order (spins opposed in none of the Cr–Cr pairs at 4.83 Å and all at 5.14 Å)", "energy_meV_per_magnetic_atom": -109}, {"order": "spins opposed in 2/3 of the Cr–Cr pairs at 4.83 Å and 1/3 at 5.14 Å", "energy_meV_per_magnetic_atom": -85}, {"order": "spins opposed in 2/3 of the Cr–Cr pairs at 4.83 Å and half at 5.14 Å", "energy_meV_per_magnetic_atom": -79}, {"order": "spins opposed in 2/3 of the Cr–Cr pairs at 4.83 Å and 2/3 at 5.14 Å", "energy_meV_per_magnetic_atom": -67}, {"order": "parallel spins (1.2 μB on Cr)", "energy_meV_per_magnetic_atom": 0}]}, "structure": {"cell": {"a": 4.834, "c": 26.26}, "sites": [["Cr", "6b", 0, 0, 0], ["Al", "12c", 0, 0, 0.1684], ["Al", "18e", 0.3435, 0, 0.25]], "relaxed_in": "r²SCAN", "starting_structure": "a guess, made by putting other elements into another crystal's structure, and relaxing or resizing it with learned potentials"}, "ground_state": {"method": "r²SCAN", "program": "dft", "energy_above_hull_meV_per_atom": 50}, "notes_on_the_results": {"notes": ["By their coarse meshes of k-points, the list's energies can be several meV off.", "Spins are parallel out to 4.83 Å, and opposed in all of the Cr–Cr pairs at 5.19 Å and in all at 7.09 Å. The spins form alternating (001) layers, 4.4 Å apart.", "This is the lowest state found from 13 collinear starts. The list's distances and energies, per Cr, are from rougher runs with fewer k-points, on the structure relaxed from parallel spins. With the two compared states relaxed and with the full k-points, this state lies 113 meV per Cr below parallel spins. The list leaves out further states, from −31 up."]}}